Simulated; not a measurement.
{"formula": "ZnMnN", "space_group": "Cm", "property": "magnetic ground state among collinear orders", "method": {"name": "r²SCAN", "program": "dft", "known_error": "On metals of V to Ni other than oxides and halides in our tests, it told rightly whether a magnet has a net moment or is an antiferromagnet in 82 of 96, made strong magnets' net moments 14% too large on average, and gave moments to 13 of 22 that have no magnetic order. Its competing phases and elements may have used any of our builds. Put on one zero, their energies agreed within 0.13 meV per atom in nine of ten, but about one magnetic run in fifty ended in another state."}, "notes": ["The moments are spins alone, and a site's is that within a sphere whose radius is about 0.4 of its atom's shortest bond.", "Plain r²SCAN's moments in the antiferromagnetic metals that we tested were about right where the measured ones are large, but 1 to 2 μB too high where those are about 2 μB or less. Plain r²SCAN also gives moments, small or large, to many metals that have no magnetic order."], "caution": "Some of these results are doubtful; see the notes after them.", "structure": {"cell": {"a": 4.97, "b": 2.889, "c": 5.18, "beta": 107.55}, "sites": [["Zn", "2a", 0, 0, 0], ["Mn", "2a", 0.4669, 0, 0.4251], ["N", "2a", 0.8639, 0, 0.6061]], "relaxed_in": "r²SCAN", "starting_structure": "a calculated one from the Alexandria database"}, "values": {"magnetic_order": "antiferromagnetic", "kind_of_order_is_decided_in_this_method": true, "net_moment_μB_per_formula_unit": 0.0, "site_moments_μB": {"Mn": [2.48, -2.48], "N": [0.06, -0.06]}, "list_of_orders": [{"order": "the ground state's order (spins opposed in 2/3 of the Mn–Mn pairs at 2.88 Å, none at 4.97 Å, all at 5.00 Å, all at 5.18 Å and none at 5.23 Å)", "energy_meV_per_magnetic_atom": -118}, {"order": "spins opposed in 2/3 of the Mn–Mn pairs at 2.88 Å, none at 4.97 Å, all at 5.00 Å, none at 5.18 Å and all at 5.23 Å", "energy_meV_per_magnetic_atom": -113}, {"order": "spins opposed in 2/3 of the Mn–Mn pairs at 2.88 Å, all at 4.97 Å, half at 5.00 Å, none at 5.18 Å and half at 5.23 Å", "energy_meV_per_magnetic_atom": -96}, {"order": "spins opposed in 2/3 of the Mn–Mn pairs at 2.88 Å, all at 4.97 Å, half at 5.00 Å, all at 5.18 Å and half at 5.23 Å", "energy_meV_per_magnetic_atom": -94}, {"order": "parallel spins", "energy_meV_per_magnetic_atom": 0}]}, "ground_state": {"method": "r²SCAN", "program": "dft", "energy_above_hull_meV_per_atom": 132}, "notes_on_the_results": {"notes": ["By their coarse meshes of k-points, the list's energies can be several meV off.", "The crystal's relaxation began in space group P3m1 with 3 atoms in the primitive cell, and didn't keep that symmetry.", "Spins are opposed in 2/3 of the Mn–Mn pairs at 2.88 Å.", "This is the lowest state found from 27 collinear starts. The list's distances and energies, per Mn, are from rougher runs with fewer k-points, on one structure close to the final one. With the two compared states relaxed and with the full k-points, this state lies 90 meV per Mn below parallel spins. With the full k-points, and relaxed, the order that promised the most (at −96 in the rougher runs) lies within 0.1 meV per Mn of this state. The list leaves out further states, from −58 up.", "Parallel spins gain 160 meV per Mn by a distortion that changes the crystal's symmetry, to which an opposed order led, and the comparison allows for that."]}}